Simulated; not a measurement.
{"formula": "NbVC2", "space_group": "R-3m", "property": "magnetic ordering temperature, exchange couplings and magnons", "method": {"name": "r²SCAN linear response, with a classical Monte Carlo", "program": "The DFT code and UppASD 6.0.2"}, "notes": ["The spins are turned slightly, with all the electrons free to relax, and the energy is mapped on E = −Σ J e·e over pairs of unit vectors, so a positive J favours parallel spins.", "The Curie–Weiss temperature is much rougher than an ordering temperature, and can have the wrong sign where couplings compete.", "A coupling's neighbours are the number of such pairs that an atom of its first site has, on average."], "caution": "Some of these results are doubtful; see the notes after them.", "values": {"neel_temperature_K": 61, "mean_field_temperature_K": 77, "curie_weiss_temperature_K": -2.0, "model_keeps_the_order": true, "magnon_bandwidth_meV": 164, "mean_spins_with_what_they_induce_μB": {"V": 0.35}, "chief_couplings": [{"pair": "V–V", "distance_Å": 3.07, "neighbours": 4, "spins": "opposed", "J_meV": -2.86}, {"pair": "V–V", "distance_Å": 3.07, "neighbours": 2, "spins": "parallel", "J_meV": -2.15}, {"pair": "V–V", "distance_Å": 5.32, "neighbours": 6, "spins": "67% opposed", "J_meV": -0.62}, {"pair": "V–V", "distance_Å": 6.1, "neighbours": 6, "spins": "parallel", "J_meV": 0.62}, {"pair": "V–V", "distance_Å": 6.14, "neighbours": 6, "spins": "parallel", "J_meV": 1.06}, {"pair": "V–V", "distance_Å": 6.83, "neighbours": 12, "spins": "67% opposed", "J_meV": {"from": 0.28, "to": 0.37}}, {"pair": "V–V", "distance_Å": 8.66, "neighbours": 4, "spins": "parallel", "J_meV": 0.47}, {"pair": "V–V", "distance_Å": 8.66, "neighbours": 2, "spins": "parallel", "J_meV": 0.12}, {"pair": "V–V", "distance_Å": 9.18, "neighbours": 12, "spins": "67% opposed", "J_meV": 0.32}]}, "structure": {"cell": {"a": 3.071, "c": 14.882}, "sites": [["Nb", "3a", 0, 0, 0], ["V", "3b", 0, 0, 0.5], ["C", "6c", 0, 0, 0.2451]], "relaxed_in": "r²SCAN", "starting_structure": "a calculated one from the Alexandria database"}, "ground_state": {"method": "r²SCAN", "program": "dft", "energy_above_hull_meV_per_atom": 85, "magnetic_order": "antiferromagnetic", "kind_of_order_is_decided_in_this_method": false}, "notes_on_the_results": {"notes": ["In this calculation it is a metal.", "All of one atom's couplings add up to: V +21.3 meV. In such a sum each counts as positive where it favours this order. The model fades them out between 12 and 24 Å, and each sum is of the faded ones, though the chief couplings are given whole. Couplings that aren't listed change these sums markedly. Pairs that the crystal's symmetry relates have different couplings in this order, which no Heisenberg model on a rigid lattice would give. The couplings are therefore averaged for all but the magnons, and then add up to: V +19.9 meV. In the model, parallel spins lie 10 meV per spin above this order, with the structure held.", "In the model this order is stable against every small turn, so no spiral, canting or other order lies lower.", "Moments this small change their size as they turn, which the model leaves out, so the temperatures may be wrong by a factor of two or more. Couplings that oppose this order cancel 51% of those that favour it. The Monte Carlo's figure is sensitive to errors in that share.", "The magnons are from linear spin-wave theory without anisotropy, and long waves travel at 78 km/s in the fastest direction. The long waves' speed in the slowest direction couldn't be settled. But the long waves depend too much on distant couplings for that to be given as a value. The higher magnons would be broadened by the electrons' spin flips. The model holds these small moments at a fixed size, so its magnons may be far off.", "The response is on a k-mesh of 1,024 points, with a smearing of 0.1 eV.", "A metal's distant couplings converge slowly. In our test on 142 metals of up to 16 atoms, by the force theorem, a k-mesh 1.5 times as fine, with the couplings faded out by 36 Å, changed the mean-field temperature by a median 1%. It changed those stiffnesses and magnon speeds that we would give as values by a median 3%, and one in ten by over 14%, and it reversed the order's stability against small turns in 9 of the metals.", "The state that began with all its spins parallel has lost its moments, and lies 0.87 meV per spin above this order in r²SCAN, which is far less than parallel spins do in the model. The long magnons' speed rests on that energy, so the model's is doubtful.", "The remaining notes are on the crystal's structure and ground state.", "The magnetic order is undecided, since the lowest states are too close to rank with confidence. DFT often gives a metal weak moments that the real one lacks, so this one's may not be real."]}, "run_times": {"this_property": ["r²SCAN single point (8 atoms, 200 k-points, spin-polarised, light settings): 8 s on 4 vCPUs (AMD EPYC).", "r²SCAN single point with exchange couplings (8 atoms, 1,024 k-points, spin-polarised): 6.1 min on 16 vCPUs (Intel Xeon).", "UppASD, classical Heisenberg Monte Carlo temperature scan with the model's ground state and spin waves (2 spins and 1,448 couplings per cell, supercells of some thousands of spins): 6.9 min on 4 vCPUs (Intel Xeon).", "Together these used 2.1 vCPU-hours."]}}